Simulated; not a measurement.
{"property": "hyperfine couplings of a paramagnetic defect, as ESR and ENDOR would see them", "host": "orthorhombic Si₂N₂O", "formula": "Si2N2O", "defect": "Fe on a site of Si", "symbol": "Fe_Si", "charge": 0, "spin_S": "2", "method": "Every coupling is calculated by DFT, and not measured, in the plane-wave PAW program VASP 6.6.1 (a patched build), with the tensors as in Szász, Hornos, Marsman and Gali (Phys. Rev. B 88, 075202). Each is under its method's name: the screened hybrid HSE06; DD-PBE0, an unscreened hybrid with a share of 1/ε∞ = 0.311 of exact exchange (with ε∞ from r²SCAN in our DFT code); the meta-GGA r²SCAN; or the GGA PBEsol. With less exact exchange a trapped carrier tends to spread further. The cell has 160 sites, on r²SCAN's lattice from our DFT code, with the Γ point alone, a cutoff of 400 eV and the PAW files Fe_pv, N, O and Si_GW. The starting structure and the spin came from an earlier search over sites, shapes and spins, in r²SCAN and HSE06 in our DFT code. HSE06 relaxed it at that spin, aiming at forces under 0.05 eV/Å. Each method was then made self-consistent at that one structure and spin, from HSE06's orbitals. The contact term includes VASP's perturbative term for the core's polarisation at Fe, N and O, which VASP finds with a GGA's potential in every method. It leaves out the frozen core's polarisation at Si. No zero-field splitting is given, since this method can't give one for spins on heavier atoms or on separate anions. The calculation is scalar-relativistic, with no spin–orbit coupling, and so has no g shift and no orbital term. It has no vibrations either. Nuclear spins, moments and abundances are from EasySpin's table, after Stone (IAEA INDC(NDS)-0658 and 0650).", "lab_check": "For transition-metal guests' own nuclei, the method missed its check against 28 measured couplings: HSE06's median error in a coupling's size was 39%, with 8 within 30%. DD-PBE0's was 39%, r²SCAN's 51% and PBEsol's 48%. Even the 16 d³ and d⁵ ions of V to Fe, which have little orbital moment, were all too small in size in HSE06, by 30 to 57%. The 5 d⁷ and d⁸ ions of Co, Ni and Cu, whose orbital term is left out, were all too large, by 15 to 216%. For nuclei other than transition-metal guests' own, the method passed its check against 73 measured couplings of 45 centres: HSE06's median error in a coupling's size was 7%, with 65 within 30%. DD-PBE0's was 7%, r²SCAN's 10% and PBEsol's 19%. HSE06's median error in 16 measured quadrupole couplings' sizes was 8%, and 58 of 71 centres had the point group of their source's model. Signs weren't checked, and many of the measured values were read from abstracts or from others' tables. Another 8 measured centres have no finished calculation.", "known_error": "In tests in HSE06 on a few centres, the largest coupling of the atom with the most spin changed by up to 7% in a cell twice as large (5 centres, in SiC, AlN, Si₃N₄ and HfO₂), by up to 3% with a higher cutoff and finer grids (9 centres), and by under 1% when relaxed further (10). In the first two of those tests, weaker couplings changed by up to 11% and 6%. All of those were at the Γ point. For five more centres in smaller cells of InGaZnO₄, In₂O₃ and ZnO, three of them at a mean-value point, the higher cutoff and finer grids changed none by over 4%. In narrower gaps the spin reaches further, and the errors are larger: for Se⁺ in Si, in PBEsol, 512 sites on a mesh changed the nearest Si's coupling by about 20%, and a weaker one by over a factor of two. Each PAW file was tested on a few small radicals or free ions, against all-electron X2C in PySCF in the same functional, with the coupling's operator by our own code. Each isotope below has VASP's error in a for the worst test with s-like spin, and for the worst with pure p or d spin, whose a comes from polarisation alone, where there was such a test. Those errors are percentages of the all-electron HSE06 value, and a positive one lies on the side away from zero. With p or d spin, much of r²SCAN's and PBEsol's difference from HSE06 in a is this error in the core's treatment, so b and the atoms' spins compare the functionals more fairly. The field gradients weren't tested in that way. Quadrupole couplings of B, Zn, Ga, Ge and In may be somewhat off. Searching 47 defects again, with three times the random moves, found a state that was over 0.1 eV lower at 5 of their 154 stable charges (3%), all in oxides.", "definitions": "Couplings are for H = S·A·I, with the state's whole spin S, and include the sign of the isotope's magnetic moment. The isotropic part a is the contact term. The axial part b is half of the dipolar principal value of largest size, so an axial tensor has a + 2b along its axis and a − b across it. At g = 2, 28.0 MHz splits a line by 1 mT. Vzz is the electric field gradient's principal value of largest size, and η is |Vxx − Vyy|/|Vzz|. In the methods other than HSE06, b and Vzz are from the principal values whose axes lie nearest to HSE06's. An atom's spin is the net spin, in electrons, of all the space that is nearer to it than to any other atom, so a vacancy's is shared among its neighbours. The parts by angular momentum are those within its PAW sphere, which misses much of a diffuse orbital and can take in some of a neighbour's. Places are in Å from the defect's middle. They and the axes are in the Cartesian frame of the primitive cell below. A small v is a vacancy.", "notes": ["Another state, with S = 3, was relaxed too, and in HSE06 lies 0.28 eV above this one.", "Spin lies in the d shell of Fe. Except in high-spin d⁵ and octahedral d³, the missing orbital term can change its couplings by up to a factor of three, or even their sign."], "structure_in_HSE06": {"in_words": "One Fe lies on a 4-fold site of Si, with 1 O at 1.77 Å and 3 N at 1.81 to 1.88 Å.", "atoms_as_element_x_y_z_spin": ["Fe 0.00 0.00 0.00 3.56", "O 1.64 0.40 0.53 0.14", "N -0.51 -0.20 -1.73 -0.05", "N -0.40 -1.63 0.76 0.07", "N -1.10 1.30 0.80 0.18"]}, "spin_on_all_atoms_by_element": {"HSE06": {"Fe": 3.56, "N": 0.2, "O": 0.15, "Si": 0.09}, "DD-PBE0": {"Fe": 3.69, "N": 0.07, "O": 0.15, "Si": 0.08}, "r²SCAN": {"Fe": 3.33, "N": 0.4, "O": 0.17, "Si": 0.1}, "PBEsol": {"Fe": 3.08, "N": 0.59, "O": 0.21, "Si": 0.13}}, "isotopes": {"⁵⁷Fe": {"I": "1/2", "γ/2π_MHz/T": 1.379, "natural_abundance_percent": 2.119, "tests_on_radicals": {"with pure d spin": {"all_electron_a_in_HSE06_MHz": -40.0, "VASP's_error_percent": {"HSE06": -3, "r²SCAN": 23, "PBEsol": 2}}}}, "¹⁷O": {"I": "5/2", "γ/2π_MHz/T": -5.774, "Q_barn": -0.0256, "natural_abundance_percent": 0.038, "tests_on_radicals": {"with s-like spin": {"all_electron_a_in_HSE06_MHz": -275, "VASP's_error_percent": {"HSE06": 3, "r²SCAN": 15, "PBEsol": 6}}, "with pure p spin": {"all_electron_a_in_HSE06_MHz": -58.8, "VASP's_error_percent": {"HSE06": 5, "r²SCAN": 69, "PBEsol": 19}}, "VASP's_error_in_b_in_HSE06_percent": 2}}, "¹⁴N": {"I": "1", "γ/2π_MHz/T": 3.078, "Q_barn": 0.02044, "natural_abundance_percent": 99.632, "tests_on_radicals": {"with s-like spin": {"all_electron_a_in_HSE06_MHz": 127, "VASP's_error_percent": {"HSE06": 2, "r²SCAN": 13, "PBEsol": 5}}, "with pure p spin": {"all_electron_a_in_HSE06_MHz": 26.2, "VASP's_error_percent": {"HSE06": 6, "r²SCAN": 67, "PBEsol": 22}}, "VASP's_error_in_b_in_HSE06_percent": 3}}, "²⁹Si": {"I": "1/2", "γ/2π_MHz/T": -8.465, "natural_abundance_percent": 4.6832, "tests_on_radicals": {"with s-like spin": {"all_electron_a_in_HSE06_MHz": -416, "VASP's_error_percent": {"HSE06": 1, "r²SCAN": -5, "PBEsol": 2}}, "with pure p spin": {"all_electron_a_in_HSE06_MHz": -145, "VASP's_error_percent": {"HSE06": 3, "r²SCAN": -15, "PBEsol": 8}}, "VASP's_error_in_b_in_HSE06_percent": -1}}}, "about_the_shells": "No symmetry was imposed on the runs. The approximate point group has those of the crystal's operations that keep the nearby atoms within 0.07 Å (0.2 Å in a flexible network, if its bonds match), and the main spins and their couplings within 15%, in HSE06 or on a mesh if one was run. Spins and tensors are averaged over it, since the supercell and its k-point often have less symmetry than the defect. Where they split like nuclei by more than that, the group found is too low. A shell is the nuclei of one element that lie about as far from the defect's middle and whose principal values match within about 5% of the largest, by symmetry or by chance. Its values are their mean, and its place, neighbours and axis are those of one of them. Only the defect's own atoms, those with the most spin and the most strongly coupled are given, and none that lies nearly as close to the defect's image in the next cell. The values are for one frozen structure, whose spin can be gathered on fewer atoms than ESR finds. A real centre that hops or tunnels between like distortions shows their average, and one on another of the host's sites may differ.", "approximate_point_group": "C1", "shells": [{"nucleus": "⁵⁷Fe", "count": 1, "role": "the defect's own and the one with the most spin in HSE06", "place_Å": "0.00 0.00 0.00", "neighbours": "1 O at 1.77 Å and 3 N at 1.81 to 1.88 Å", "spin_on_each_atom": {"HSE06": 3.564, "DD-PBE0": 3.695, "r²SCAN": 3.333, "PBEsol": 3.075}, "spin_in_its_sphere_in_HSE06": {"s": 0.016, "p": 0.078, "d": 3.41}, "isotropic_a_MHz": {"HSE06": -14.8, "DD-PBE0": -15.7, "r²SCAN": -11.3, "PBEsol": -11.7}, "core's_part_of_a_in_HSE06_MHz": -29.2, "axial_b_MHz": {"HSE06": 2.2, "DD-PBE0": 1.96, "r²SCAN": 2.48, "PBEsol": 2.74}, "principal_values_in_HSE06_MHz": [-18.1, -16.0, -10.4], "axis_of_b_in_HSE06": "-0.62 0.44 0.65"}, {"nucleus": "¹⁷O", "count": 1, "place_Å": "1.64 0.40 0.53", "from_the_nearest_atom_with_the_most_spin_Å": 1.77, "neighbours": "1 Si at 1.62 Å and 1 Fe at 1.77 Å", "spin_on_each_atom": {"HSE06": 0.138, "DD-PBE0": 0.137, "r²SCAN": 0.147, "PBEsol": 0.172}, "spin_in_its_sphere_in_HSE06": {"s": 0.006, "p": 0.101}, "isotropic_a_MHz": {"HSE06": -12.2, "DD-PBE0": -13.5, "r²SCAN": -12.8, "PBEsol": -7.67}, "core's_part_of_a_in_HSE06_MHz": 4.46, "axial_b_MHz": {"HSE06": 3.4, "DD-PBE0": 3.08, "r²SCAN": 3.61, "PBEsol": 3.64}, "principal_values_in_HSE06_MHz": [-18.4, -12.9, -5.41], "quadrupole_coupling_eQVzz/h_MHz": {"HSE06": -4.28, "DD-PBE0": -4.14, "r²SCAN": -4.18, "PBEsol": -4.13}, "η_in_HSE06": 0.07}, {"nucleus": "¹⁴N", "count": 1, "place_Å": "-1.10 1.30 0.80", "from_the_nearest_atom_with_the_most_spin_Å": 1.88, "neighbours": "2 Si at 1.70 Å and 1 Fe at 1.88 Å", "spin_on_each_atom": {"HSE06": 0.184, "DD-PBE0": 0.177, "r²SCAN": 0.201, "PBEsol": 0.225}, "spin_in_its_sphere_in_HSE06": {"s": 0.013, "p": 0.11}, "isotropic_a_MHz": {"HSE06": 8.5, "DD-PBE0": 8.56, "r²SCAN": 9.74, "PBEsol": 7.66}, "core's_part_of_a_in_HSE06_MHz": -2.06, "axial_b_MHz": {"HSE06": -1.23, "DD-PBE0": -1.21, "r²SCAN": -1.28, "PBEsol": -1.29}, "principal_values_in_HSE06_MHz": [10.4, 9.05, 6.04], "axis_of_b_in_HSE06": "-0.18 -0.51 0.84", "quadrupole_coupling_eQVzz/h_MHz": {"HSE06": -1.48, "DD-PBE0": -1.56, "r²SCAN": -1.27, "PBEsol": -1.1}, "η_in_HSE06": 0.2}, {"nucleus": "²⁹Si", "count": 1, "place_Å": "-1.42 1.10 -2.42", "from_the_nearest_atom_with_the_most_spin_Å": 3.01, "neighbours": "1 O at 1.61 Å and 3 N at 1.72 to 1.73 Å", "spin_on_each_atom": {"HSE06": 0.013, "DD-PBE0": 0.011, "r²SCAN": 0.016, "PBEsol": 0.019}, "spin_in_its_sphere_in_HSE06": {"s": 0.003, "p": 0.007, "d": 0.002}, "isotropic_a_MHz": {"HSE06": -6.9, "DD-PBE0": -7.32, "r²SCAN": -7.12, "PBEsol": -7.46}, "axial_b_MHz": {"HSE06": -0.74, "DD-PBE0": -0.72, "r²SCAN": -0.8, "PBEsol": -0.86}, "principal_values_in_HSE06_MHz": [-8.39, -6.36, -5.94], "axis_of_b_in_HSE06": "0.47 -0.60 0.65"}, {"nucleus": "¹⁴N", "count": 1, "place_Å": "-0.51 -0.20 -1.73", "from_the_nearest_atom_with_the_most_spin_Å": 1.81, "neighbours": "2 Si at 1.73 Å and 1 Fe at 1.81 Å", "spin_on_each_atom": {"HSE06": -0.048, "DD-PBE0": -0.132, "r²SCAN": 0.069, "PBEsol": 0.143}, "spin_in_its_sphere_in_HSE06": {"s": 0.001, "p": -0.051}, "isotropic_a_MHz": {"HSE06": 2.28, "DD-PBE0": 1.5, "r²SCAN": 4.13, "PBEsol": 3.56}, "core's_part_of_a_in_HSE06_MHz": 0.82, "axial_b_MHz": {"HSE06": -3.07, "DD-PBE0": -3.92, "r²SCAN": -2.03, "PBEsol": -1.35}, "principal_values_in_HSE06_MHz": [7.47, -3.87, 3.22], "axis_of_b_in_HSE06": "-0.57 -0.28 0.77", "quadrupole_coupling_eQVzz/h_MHz": {"HSE06": 1.97, "DD-PBE0": 2.42, "r²SCAN": 1.33, "PBEsol": 1.02}, "η_in_HSE06": 0.98}, {"nucleus": "²⁹Si", "count": 1, "place_Å": "-0.09 -1.72 -2.44", "from_the_nearest_atom_with_the_most_spin_Å": 2.98, "neighbours": "1 O at 1.62 Å and 3 N at 1.71 to 1.73 Å", "spin_on_each_atom": {"HSE06": 0.011, "DD-PBE0": 0.01, "r²SCAN": 0.013, "PBEsol": 0.015}, "spin_in_its_sphere_in_HSE06": {"s": 0.002, "p": 0.006, "d": 0.002}, "isotropic_a_MHz": {"HSE06": -5.43, "DD-PBE0": -6.0, "r²SCAN": -5.14, "PBEsol": -5.28}, "axial_b_MHz": {"HSE06": -0.73, "DD-PBE0": -0.72, "r²SCAN": -0.75, "PBEsol": -0.78}, "principal_values_in_HSE06_MHz": [-6.9, -4.9, -4.51], "axis_of_b_in_HSE06": "-0.17 0.73 0.67"}, {"nucleus": "²⁹Si", "count": 1, "place_Å": "-1.42 2.77 0.02", "from_the_nearest_atom_with_the_most_spin_Å": 3.11, "neighbours": "1 O at 1.62 Å and 3 N at 1.70 to 1.73 Å", "spin_on_each_atom": {"HSE06": 0.017, "DD-PBE0": 0.016, "r²SCAN": 0.018, "PBEsol": 0.022}, "spin_in_its_sphere_in_HSE06": {"s": 0.002, "p": 0.005, "d": 0.006}, "isotropic_a_MHz": {"HSE06": -4.66, "DD-PBE0": -4.45, "r²SCAN": -5.17, "PBEsol": -6.0}, "axial_b_MHz": {"HSE06": -0.72, "DD-PBE0": -0.71, "r²SCAN": -0.72, "PBEsol": -0.75}, "principal_values_in_HSE06_MHz": [-6.1, -4.2, -3.69], "axis_of_b_in_HSE06": "-0.26 0.89 -0.38"}, {"nucleus": "²⁹Si", "count": 1, "place_Å": "3.14 -0.01 0.07", "from_the_nearest_atom_with_the_most_spin_Å": 3.14, "neighbours": "1 O at 1.62 Å and 3 N at 1.72 to 1.73 Å", "spin_on_each_atom": {"HSE06": 0.01, "DD-PBE0": 0.01, "r²SCAN": 0.01, "PBEsol": 0.012}, "spin_in_its_sphere_in_HSE06": {"s": 0.002, "p": 0.004, "d": 0.004}, "isotropic_a_MHz": {"HSE06": -4.34, "DD-PBE0": -4.5, "r²SCAN": -4.04, "PBEsol": -4.01}, "axial_b_MHz": {"HSE06": -0.69, "DD-PBE0": -0.72, "r²SCAN": -0.65, "PBEsol": -0.65}, "principal_values_in_HSE06_MHz": [-5.72, -3.77, -3.53], "axis_of_b_in_HSE06": "0.98 -0.09 -0.19"}], "agreement_between_methods": {"about": "Each is against HSE06. The overlap is 1 − Σ|s − s′|/Σ(|s| + |s′|) over all atoms, and is 1 where their spins are the same. The counts and the mean are over the shells above that have a principal value of 5 MHz or more in HSE06, and the mean is of the changes' sizes, in the principal value whose axis lies nearest to that of HSE06's largest.", "DD-PBE0": {"overlap_of_the_atoms'_spins": 0.97, "shells_with_the_same_sign_of_a": "8 of 8", "same_strongest_shell": true, "mean_change_in_the_largest_principal_value_percent": 4}, "r²SCAN": {"overlap_of_the_atoms'_spins": 0.94, "shells_with_the_same_sign_of_a": "8 of 8", "same_strongest_shell": true, "mean_change_in_the_largest_principal_value_percent": 9}, "PBEsol": {"overlap_of_the_atoms'_spins": 0.88, "shells_with_the_same_sign_of_a": "8 of 8", "same_strongest_shell": false, "mean_change_in_the_largest_principal_value_percent": 11}}, "host_crystal": {"space_group": "Cmc2_1", "primitive_cell_Å": ["0.0000 0.0000 4.8559", "4.4423 2.7505 0.0000", "-4.4423 2.7505 0.0000"], "supercell_matrix": [[-2, 2, 1], [-2, -2, -1], [0, -2, 1]], "nearest_image_Å": 13.5}, "run_times": ["a rough start in PBEsol or PBEsol+U, an HSE06 relaxation, and the couplings in HSE06 and then in the three other methods, in VASP (160 atoms): 9,281 s on 16 vCPUs (AMD EPYC).", "a rough start in PBEsol or PBEsol+U and an HSE06 relaxation of the other state, in VASP (160 atoms): 2,742 s on 16 vCPUs (AMD EPYC)."]}